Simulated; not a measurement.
{"formula": "MoCrFe", "space_group": "Imma", "property": "magnetic ground state among collinear orders", "method": {"name": "r²SCAN", "program": "dft", "known_error": "On metals of V to Ni other than oxides and halides in our tests, it told rightly whether a magnet has a net moment or is an antiferromagnet in 82 of 96, made strong magnets' net moments 14% too large on average, and gave moments to 13 of 22 that have no magnetic order. Its competing phases and elements may have used any of our builds. Put on one zero, their energies agreed within 0.13 meV per atom in nine of ten, but about one magnetic run in fifty ended in another state."}, "notes": ["The moments are spins alone, and a site's is that within a sphere whose radius is about 0.4 of its atom's shortest bond.", "r²SCAN puts the magnetic metals Cr, Fe and Co too low in energy beside many of their compounds, so one that has been made can seem unstable, most of all where that element is among its competing phases.", "Plain r²SCAN's moments in the antiferromagnetic metals that we tested were about right where the measured ones are large, but 1 to 2 μB too high where those are about 2 μB or less. Plain r²SCAN also gives moments, small or large, to many metals that have no magnetic order."], "caution": "Some of these results are doubtful; see the notes after them.", "values": {"magnetic_order": "antiferromagnetic", "kind_of_order_is_decided_in_this_method": true, "net_moment_μB_per_formula_unit": 0.0, "site_moments_μB": {"Mo": [0.04, -0.04], "Cr": [0.55, -0.55, 0.0], "Fe": [2.11, -2.11]}, "list_of_orders": [{"order": "the ground state's order (spins opposed in none of the Fe–Fe pairs at 2.37 Å, none of the Cr–Fe pairs at 2.39 Å, all at 4.08 Å, none at 4.12 Å and half of the Fe–Fe pairs at 4.15 Å)", "energy_meV_per_magnetic_atom": -18.4}, {"order": "spins opposed in all of the Cr–Cr pairs at 2.34 Å, none of the Fe–Fe pairs at 2.37 Å, half of the Cr–Fe pairs at 2.39 Å, half at 4.08 Å, half at 4.12 Å and none of the Fe–Fe pairs at 4.15 Å (0.6 to 1.1 μB on Cr)", "energy_meV_per_magnetic_atom": -3.1}, {"order": "parallel spins on Fe with Cr opposed", "energy_meV_per_magnetic_atom": 0}]}, "structure": {"cell": {"a": 4.682, "b": 4.721, "c": 6.901}, "sites": [["Mo", "4e", 0, 0.25, 0.6253], ["Cr", "4c", 0.25, 0.25, 0.25], ["Fe", "4a", 0, 0, 0]], "relaxed_in": "r²SCAN", "starting_structure": "a calculated one from the Alexandria database"}, "ground_state": {"method": "r²SCAN", "program": "dft", "energy_above_hull_meV_per_atom": 243}, "notes_on_the_results": {"notes": ["By their coarse meshes of k-points, the list's energies can be several meV off.", "Spins are parallel out to 2.40 Å, and opposed in all of the Cr–Fe pairs at 4.09 Å and in none at 4.11 Å. The spins form alternating (101) layers, 3.9 Å apart.", "This is the lowest state found from 18 collinear starts. The list's distances and energies, per magnetic atom, are from rougher runs with fewer k-points, on the structure relaxed from parallel spins. With the two compared states relaxed and with the full k-points, this state lies 22 meV per magnetic atom below the state whose large Fe spins are parallel. The list leaves out further states, from +14.6 up. The atoms that count as magnetic here are half of the Cr and all of the Fe.", "In its magnetic order, a distortion strains the crystal by up to 0.5%, which is averaged out in the structure that is given."]}}